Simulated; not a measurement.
{"material": "amorphous Zr₀.₆Ti₀.₄O₂ on GaN", "family": "amorphous insulators on GaN and silicon carbide", "design": {"channel": "GaN", "host": "Zr", "guest": "Ti", "share": 0.4, "nitrogen": 0}, "what": "one periodic stack of amorphous Zr₀.₆Ti₀.₄O₂ and GaN(0001), with two interfaces", "formula": "Ga120Ti14Zr21H18N120O79", "method": "Quenched from the melt with the learned potential PET-MAD, and partly relaxed in r²SCAN with the channel's inner planes held. The barriers use this stack's line-up, HSE06 edges for the channel, and dielectric-dependent PBE0 edges for the vibrating glass. The channel is two mirrored halves, whose backs are capped with hydrogen and face each other across a gap.", "check_against_measurements": {"summary": "Barriers for holes were compared with 18 photoemission values from three groups, mostly of simple oxides on GaN. A change of insulator within one group's values was 0.63 eV off, against 1.03 eV for predicting no change, but among the metal oxides alone it was hardly better than predicting no change. Barriers for electrons failed the same check (1.6 eV off, no better than no change), and oxynitrides, the interface's own dipole and the other properties are unchecked.", "properties": {"barrier for holes": {"bar": "missed, with an error in a change of 0.63 eV, where 0.5 was allowed and predicting no change gives 1.03", "least_change_taken_as_resolved": "0.65 eV"}}, "failed": {"barrier for electrons": "an error in a change of 1.63 eV, against a bar of 0.50 and 1.60 for predicting no change"}}, "known_limit": "Against 12 measured cases on GaN and SiC, ten of this method's conduction edges were within about 0.8 eV, as often high as low. MgO's was about 3 eV too low, and that of an oxide of Al and Ti 1.5 eV too high. So a change in the barrier for electrons between insulators was no better than predicting none.", "caveats": ["By our own rule, a cell is partly crystallised if its cations' strongest Bragg peak is over half a perfect crystal's. Glassy ones have 0.15 to 0.4 of it, and some lie between.", "The hybrid's gaps of these glasses can miss those of real films by about 2 eV either way. Silica's is 9.9 eV against a measured 8.9 (Afanas'ev and Stesmans, 2000), and MgO's barriers on GaN are 2.3 eV for holes and 0.1 for electrons, against a measured 1.2 and 2.8 (Supardan and colleagues, 2019)."], "against_photoemission": "This very pair wasn't compared. In the check's ZrO₂ on GaN, the insulator's conduction edge over the channel's valence edge is 0.32 eV below one group's measured value, and the barrier for holes is 0.75 eV above one group's measured value. This design may miss by another amount.", "quench_ps": 13.8, "partly_crystallised": false, "strongest_bragg_peak_of_the_cations": 0.454, "barriers_ev": {"electrons": 0.668, "holes": 1.171}, "r2scan_gap_at_one_k_point_ev": 2.298, "largest_force_left_ev_angstrom": 0.087, "structure_from_learned_potential": {"lattice_angstrom": [[9.567, 5.524, 0.0], [-9.567, 5.524, 0.0], [0.0, 0.0, 43.971]], "sites_fractional": [["Ga", 0.9972, 0.4975, 0.639], ["Ga", 0.1635, 0.8286, 0.64], ["Ga", 0.0021, 0.006, 0.6355], ["Ga", 0.1668, 0.335, 0.6359], ["Ga", 0.3335, 0.6661, 0.6388], ["Ga", 0.3296, 0.1682, 0.64], ["Ga", 0.4979, 0.4957, 0.6355], ["Ga", 0.6667, 0.8341, 0.6369], ["Ga", 0.4936, 0.9956, 0.6398], ["Ga", 0.6607, 0.3288, 0.6379], ["Ga", 0.8332, 0.669, 0.6366], ["Ga", 0.8269, 0.1634, 0.6394], ["N", 0.1643, 0.6624, 0.624], ["N", 0.3285, 0.9989, 0.6255], ["N", 0.1687, 0.1696, 0.6222], ["N", 0.333, 0.5017, 0.6224], ["N", 0.4989, 0.8325, 0.6235], ["N", 0.4964, 0.3283, 0.6224], ["N", 0.6657, 0.6667, 0.6232], ["N", 0.8322, 0.002, 0.6228], ["N", 0.6607, 0.1619, 0.6239], ["N", 0.8299, 0.4982, 0.6242], ["N", 0.0019, 0.8362, 0.6233], ["N", 0.9946, 0.3303, 0.6244], ["Ga", 0.1665, 0.666, 0.5796], ["Ga", 0.3327, 0.0001, 0.5803], ["Ga", 0.168, 0.1673, 0.5785], ["Ga", 0.3333, 0.5009, 0.5786], ["Ga", 0.4996, 0.8333, 0.5793], ["Ga", 0.4992, 0.3318, 0.5787], ["Ga", 0.6667, 0.667, 0.5787], ["Ga", 0.8331, 0.0008, 0.5787], ["Ga", 0.6656, 0.1655, 0.5796], ["Ga", 0.8328, 0.4993, 0.5794], ["Ga", 0.0012, 0.8339, 0.579], ["Ga", 0.9987, 0.3327, 0.5795], ["N", 0.0, 0.5, 0.5645], ["N", 0.1667, 0.8333, 0.5645], ["N", 0.0, 0.0, 0.5645], ["N", 0.1667, 0.3333, 0.5645], ["N", 0.3333, 0.6667, 0.5645], ["N", 0.3333, 0.1667, 0.5645], ["N", 0.5, 0.5, 0.5645], ["N", 0.6667, 0.8333, 0.5645], ["N", 0.5, 0.0, 0.5645], ["N", 0.6667, 0.3333, 0.5645], ["N", 0.8333, 0.6667, 0.5645], ["N", 0.8333, 0.1667, 0.5645], ["Ga", 0.0, 0.5, 0.52], ["Ga", 0.1667, 0.8333, 0.52], ["Ga", 0.0, 0.0, 0.52], ["Ga", 0.1667, 0.3333, 0.52], ["Ga", 0.3333, 0.6667, 0.52], ["Ga", 0.3333, 0.1667, 0.52], ["Ga", 0.5, 0.5, 0.52], ["Ga", 0.6667, 0.8333, 0.52], ["Ga", 0.5, 0.0, 0.52], ["Ga", 0.6667, 0.3333, 0.52], ["Ga", 0.8333, 0.6667, 0.52], ["Ga", 0.8333, 0.1667, 0.52], ["N", 0.1667, 0.6667, 0.5054], ["N", 0.3333, 1.0, 0.5054], ["N", 0.1667, 0.1667, 0.5054], ["N", 0.3333, 0.5, 0.5054], ["N", 0.5, 0.8333, 0.5054], ["N", 0.5, 0.3333, 0.5054], ["N", 0.6667, 0.6667, 0.5054], ["N", 0.8333, 1.0, 0.5054], ["N", 0.6667, 0.1667, 0.5054], ["N", 0.8333, 0.5, 0.5054], ["N", 0.0, 0.8333, 0.5054], ["N", 1.0, 0.3333, 0.5054], ["Ga", 0.1667, 0.6667, 0.4609], ["Ga", 0.3333, 1.0, 0.4609], ["Ga", 0.1667, 0.1667, 0.4609], ["Ga", 0.3333, 0.5, 0.4609], ["Ga", 0.5, 0.8333, 0.4609], ["Ga", 0.5, 0.3333, 0.4609], ["Ga", 0.6667, 0.6667, 0.4609], ["Ga", 0.8333, 1.0, 0.4609], ["Ga", 0.6667, 0.1667, 0.4609], ["Ga", 0.8333, 0.5, 0.4609], ["Ga", 0.0, 0.8333, 0.4609], ["Ga", 1.0, 0.3333, 0.4609], ["N", 0.0, 0.5, 0.4463], ["N", 0.1667, 0.8333, 0.4463], ["N", 0.0, 0.0, 0.4463], ["N", 0.1667, 0.3333, 0.4463], ["N", 0.3333, 0.6667, 0.4463], ["N", 0.3333, 0.1667, 0.4463], ["N", 0.5, 0.5, 0.4463], ["N", 0.6667, 0.8333, 0.4463], ["N", 0.5, 0.0, 0.4463], ["N", 0.6667, 0.3333, 0.4463], ["N", 0.8333, 0.6667, 0.4463], ["N", 0.8333, 0.1667, 0.4463], ["Ga", 0.0, 0.5, 0.4018], ["Ga", 0.1667, 0.8333, 0.4018], ["Ga", 0.0, 0.0, 0.4018], ["Ga", 0.1667, 0.3333, 0.4018], ["Ga", 0.3333, 0.6667, 0.4018], ["Ga", 0.3333, 0.1667, 0.4018], ["Ga", 0.5, 0.5, 0.4018], ["Ga", 0.6667, 0.8333, 0.4018], ["Ga", 0.5, 0.0, 0.4018], ["Ga", 0.6667, 0.3333, 0.4018], ["Ga", 0.8333, 0.6667, 0.4018], ["Ga", 0.8333, 0.1667, 0.4018], ["N", 0.1667, 0.6667, 0.3873], ["N", 0.3333, 1.0, 0.3873], ["N", 0.1667, 0.1667, 0.3873], ["N", 0.3333, 0.5, 0.3873], ["N", 0.5, 0.8333, 0.3873], ["N", 0.5, 0.3333, 0.3873], ["N", 0.6667, 0.6667, 0.3873], ["N", 0.8333, 1.0, 0.3873], ["N", 0.6667, 0.1667, 0.3873], ["N", 0.8333, 0.5, 0.3873], ["N", 0.0, 0.8333, 0.3873], ["N", 1.0, 0.3333, 0.3873], ["H", 0.3333, 1.0, 0.3641], ["H", 0.1667, 0.1667, 0.3641], ["H", 0.3333, 0.5, 0.3641], ["H", 0.5, 0.8333, 0.3641], ["H", 0.6667, 0.6667, 0.3641], ["H", 0.6667, 0.1667, 0.3641], ["H", 0.8333, 0.5, 0.3641], ["H", 0.0, 0.8333, 0.3641], ["H", 1.0, 0.3333, 0.3641], ["Ga", 0.0075, 0.5087, 0.9973], ["Ga", 0.1665, 0.8402, 0.9987], ["Ga", 0.0042, 0.0096, 0.999], ["Ga", 0.1691, 0.3398, 0.9986], ["Ga", 0.3389, 0.6731, 0.9994], ["Ga", 0.3357, 0.1691, 0.9995], ["Ga", 0.5014, 0.5016, 0.9993], ["Ga", 0.6722, 0.8347, 0.0013], ["Ga", 0.4998, 0.0019, 0.0041], ["Ga", 0.6687, 0.3368, 0.9996], ["Ga", 0.8334, 0.6693, 0.9989], ["Ga", 0.8346, 0.169, 0.0003], ["N", 0.1717, 0.6748, 0.0136], ["N", 0.3316, 0.0018, 0.0152], ["N", 0.1722, 0.1751, 0.014], ["N", 0.3353, 0.5038, 0.0136], ["N", 0.5042, 0.8356, 0.0154], ["N", 0.5013, 0.3345, 0.0144], ["N", 0.6683, 0.6666, 0.0148], ["N", 0.837, 0.0041, 0.0149], ["N", 0.6697, 0.1713, 0.0148], ["N", 0.8379, 0.5034, 0.0131], ["N", 0.9981, 0.8382, 0.0136], ["N", 0.002, 0.3396, 0.0135], ["Ga", 0.1674, 0.6679, 0.0583], ["Ga", 0.332, 0.9999, 0.0594], ["Ga", 0.1677, 0.1681, 0.0586], ["Ga", 0.3336, 0.5002, 0.0584], ["Ga", 0.5003, 0.8326, 0.0595], ["Ga", 0.5, 0.3333, 0.0587], ["Ga", 0.6671, 0.6662, 0.059], ["Ga", 0.8343, 0.0006, 0.0591], ["Ga", 0.668, 0.1682, 0.0593], ["Ga", 0.8345, 0.5006, 0.0582], ["Ga", 0.9995, 0.834, 0.0584], ["Ga", 0.0007, 0.3349, 0.0583], ["N", 0.0, 0.5, 0.0736], ["N", 0.1667, 0.8333, 0.0736], ["N", 0.0, 0.0, 0.0736], ["N", 0.1667, 0.3333, 0.0736], ["N", 0.3333, 0.6667, 0.0736], ["N", 0.3333, 0.1667, 0.0736], ["N", 0.5, 0.5, 0.0736], ["N", 0.6667, 0.8333, 0.0736], ["N", 0.5, 0.0, 0.0736], ["N", 0.6667, 0.3333, 0.0736], ["N", 0.8333, 0.6667, 0.0736], ["N", 0.8333, 0.1667, 0.0736], ["Ga", 0.0, 0.5, 0.1181], ["Ga", 0.1667, 0.8333, 0.1181], ["Ga", 0.0, 0.0, 0.1181], ["Ga", 0.1667, 0.3333, 0.1181], ["Ga", 0.3333, 0.6667, 0.1181], ["Ga", 0.3333, 0.1667, 0.1181], ["Ga", 0.5, 0.5, 0.1181], ["Ga", 0.6667, 0.8333, 0.1181], ["Ga", 0.5, 0.0, 0.1181], ["Ga", 0.6667, 0.3333, 0.1181], ["Ga", 0.8333, 0.6667, 0.1181], ["Ga", 0.8333, 0.1667, 0.1181], ["N", 0.1667, 0.6667, 0.1327], ["N", 0.3333, 1.0, 0.1327], ["N", 0.1667, 0.1667, 0.1327], ["N", 0.3333, 0.5, 0.1327], ["N", 0.5, 0.8333, 0.1327], ["N", 0.5, 0.3333, 0.1327], ["N", 0.6667, 0.6667, 0.1327], ["N", 0.8333, 1.0, 0.1327], ["N", 0.6667, 0.1667, 0.1327], ["N", 0.8333, 0.5, 0.1327], ["N", 0.0, 0.8333, 0.1327], ["N", 1.0, 0.3333, 0.1327], ["Ga", 0.1667, 0.6667, 0.1772], ["Ga", 0.3333, 1.0, 0.1772], ["Ga", 0.1667, 0.1667, 0.1772], ["Ga", 0.3333, 0.5, 0.1772], ["Ga", 0.5, 0.8333, 0.1772], ["Ga", 0.5, 0.3333, 0.1772], ["Ga", 0.6667, 0.6667, 0.1772], ["Ga", 0.8333, 1.0, 0.1772], ["Ga", 0.6667, 0.1667, 0.1772], ["Ga", 0.8333, 0.5, 0.1772], ["Ga", 0.0, 0.8333, 0.1772], ["Ga", 1.0, 0.3333, 0.1772], ["N", 0.0, 0.5, 0.1918], ["N", 0.1667, 0.8333, 0.1918], ["N", 0.0, 0.0, 0.1918], ["N", 0.1667, 0.3333, 0.1918], ["N", 0.3333, 0.6667, 0.1918], ["N", 0.3333, 0.1667, 0.1918], ["N", 0.5, 0.5, 0.1918], ["N", 0.6667, 0.8333, 0.1918], ["N", 0.5, 0.0, 0.1918], ["N", 0.6667, 0.3333, 0.1918], ["N", 0.8333, 0.6667, 0.1918], ["N", 0.8333, 0.1667, 0.1918], ["Ga", 0.0, 0.5, 0.2363], ["Ga", 0.1667, 0.8333, 0.2363], ["Ga", 0.0, 0.0, 0.2363], ["Ga", 0.1667, 0.3333, 0.2363], ["Ga", 0.3333, 0.6667, 0.2363], ["Ga", 0.3333, 0.1667, 0.2363], ["Ga", 0.5, 0.5, 0.2363], ["Ga", 0.6667, 0.8333, 0.2363], ["Ga", 0.5, 0.0, 0.2363], ["Ga", 0.6667, 0.3333, 0.2363], ["Ga", 0.8333, 0.6667, 0.2363], ["Ga", 0.8333, 0.1667, 0.2363], ["N", 0.1667, 0.6667, 0.2508], ["N", 0.3333, 1.0, 0.2508], ["N", 0.1667, 0.1667, 0.2508], ["N", 0.3333, 0.5, 0.2508], ["N", 0.5, 0.8333, 0.2508], ["N", 0.5, 0.3333, 0.2508], ["N", 0.6667, 0.6667, 0.2508], ["N", 0.8333, 1.0, 0.2508], ["N", 0.6667, 0.1667, 0.2508], ["N", 0.8333, 0.5, 0.2508], ["N", 0.0, 0.8333, 0.2508], ["N", 1.0, 0.3333, 0.2508], ["H", 0.3333, 1.0, 0.274], ["H", 0.1667, 0.1667, 0.274], ["H", 0.3333, 0.5, 0.274], ["H", 0.5, 0.8333, 0.274], ["H", 0.6667, 0.6667, 0.274], ["H", 0.6667, 0.1667, 0.274], ["H", 0.8333, 0.5, 0.274], ["H", 0.0, 0.8333, 0.274], ["H", 1.0, 0.3333, 0.274], ["O", 0.1765, 0.3406, 0.6776], ["O", 0.1148, 0.2144, 0.783], ["O", 0.0377, 0.0644, 0.9581], ["O", 0.0114, 0.7127, 0.7953], ["O", 0.5183, 0.4969, 0.9582], ["O", 0.3593, 0.6838, 0.9569], ["Zr", 0.869, 0.8784, 0.7038], ["Zr", 0.5042, 0.1595, 0.9332], ["O", 0.3219, 0.1892, 0.6824], ["Zr", 0.6356, 0.9739, 0.7073], ["O", 0.9666, 0.4819, 0.6817], ["O", 0.8288, 0.6491, 0.956], ["Ti", 0.6948, 0.6478, 0.822], ["O", 0.7909, 0.9551, 0.7344], ["O", 0.0487, 0.5541, 0.9557], ["O", 0.9425, 0.9128, 0.7865], ["O", 0.5895, 0.7102, 0.837], ["Ti", 0.9918, 0.2085, 0.9351], ["O", 0.7344, 0.5277, 0.7856], ["Zr", 0.0705, 0.8523, 0.7586], ["O", 0.0071, 0.2347, 0.7268], ["O", 0.8552, 0.7821, 0.845], ["O", 0.0106, 0.0374, 0.6772], ["Ti", 0.3, 0.847, 0.8842], ["O", 0.0363, 0.8545, 0.9017], ["Zr", 0.5038, 0.6925, 0.8772], ["O", 0.5004, 0.0005, 0.9619], ["O", 0.3395, 0.1431, 0.9572], ["O", 0.4147, 0.2605, 0.7905], ["O", 0.575, 0.569, 0.8952], ["Ti", 0.946, 0.0534, 0.7662], ["O", 0.0782, 0.4787, 0.8585], ["O", 0.694, 0.2336, 0.8603], ["O", 0.8444, 0.1606, 0.9581], ["O", 0.3321, 0.9962, 0.906], ["O", 0.2001, 0.0019, 0.7942], ["O", 0.3015, 0.7603, 0.7873], ["O", 0.275, 0.3443, 0.7307], ["O", 0.9651, 0.4081, 0.7536], ["O", 0.0698, 0.0433, 0.8443], ["Zr", 0.2409, 0.2004, 0.8181], ["Ti", 0.3804, 0.1002, 0.7689], ["O", 0.0777, 0.6893, 0.7339], ["O", 0.4897, 0.9532, 0.8576], ["O", 0.3478, 0.6903, 0.8435], ["Zr", 0.5635, 0.8896, 0.9372], ["O", 0.8432, 0.4688, 0.8349], ["Ti", 0.6619, 0.0529, 0.8728], ["O", 0.8074, 0.4709, 0.7244], ["O", 0.4745, 0.8644, 0.7364], ["O", 0.681, 0.8847, 0.8899], ["O", 0.1491, 0.7832, 0.6807], ["O", 0.2725, 0.593, 0.7363], ["Ti", 0.1376, 0.2071, 0.7057], ["Zr", 0.3923, 0.3597, 0.8816], ["O", 0.2259, 0.8546, 0.8455], ["Zr", 0.0545, 0.8612, 0.8295], ["Zr", 0.5946, 0.3019, 0.8269], ["O", 0.1527, 0.3594, 0.9555], ["Ti", 0.6723, 0.0969, 0.7805], ["O", 0.4736, 0.9538, 0.6812], ["O", 0.4907, 0.4739, 0.6765], ["O", 0.9889, 0.3402, 0.9093], ["O", 0.6977, 0.8592, 0.6789], ["O", 0.4179, 0.7869, 0.9036], ["O", 0.3961, 0.2173, 0.8483], ["Ti", 0.8894, 0.9757, 0.8698], ["O", 0.6519, 0.3297, 0.957], ["Zr", 0.1532, 0.0289, 0.9273], ["O", 0.7207, 0.2766, 0.7932], ["Zr", 0.2824, 0.7798, 0.7141], ["O", 0.2443, 0.2122, 0.9043], ["O", 0.5941, 0.4729, 0.8393], ["O", 0.6298, 0.3032, 0.6795], ["O", 0.4793, 0.0623, 0.7976], ["O", 0.268, 0.37, 0.8422], ["O", 0.8645, 0.7304, 0.7351], ["Ti", 0.6807, 0.5939, 0.7525], ["O", 0.8282, 0.0801, 0.8529], ["O", 0.4767, 0.1867, 0.7349], ["O", 0.8462, 0.5243, 0.9032], ["O", 0.3264, 0.5228, 0.7898], ["O", 0.7925, 0.1559, 0.6814], ["Zr", 0.8563, 0.3143, 0.7152], ["O", 0.6751, 0.8344, 0.9595], ["Zr", 0.0045, 0.6922, 0.9298], ["Zr", 0.6544, 0.502, 0.9304], ["O", 0.9669, 0.0692, 0.9034], ["O", 0.5344, 0.3176, 0.9045], ["O", 0.564, 0.8976, 0.797], ["O", 0.1578, 0.6804, 0.903], ["O", 0.8572, 0.7001, 0.6785], ["Zr", 0.4618, 0.7125, 0.7704], ["O", 0.6316, 0.083, 0.9122], ["O", 0.6342, 0.6819, 0.7832], ["O", 0.5521, 0.4513, 0.7307], ["O", 0.5534, 0.6757, 0.7316], ["O", 0.8332, 0.1052, 0.7868], ["Zr", 0.9063, 0.4896, 0.7919], ["O", 0.0809, 0.466, 0.8022], ["O", 0.268, 0.9387, 0.7419], ["O", 0.0529, 0.0122, 0.7329], ["O", 0.1361, 0.8571, 0.9574], ["Ti", 0.9391, 0.6184, 0.7042], ["Zr", 0.1495, 0.4058, 0.763], ["Zr", 0.3946, 0.531, 0.7071], ["O", 0.6975, 0.1413, 0.7384], ["Ti", 0.215, 0.5072, 0.8331], ["O", 0.3211, 0.5104, 0.8947], ["Zr", 0.2089, 0.5433, 0.9283], ["Ti", 0.3942, 0.8657, 0.8172], ["O", 0.3436, 0.6609, 0.6809], ["Zr", 0.889, 0.4059, 0.8762], ["Ti", 0.4945, 0.3, 0.703]]}, "structure_after_r2scan": {"lattice_angstrom": [[9.567, 5.524, 0.0], [-9.567, 5.524, 0.0], [0.0, 0.0, 43.971]], "sites_fractional": [["Ga", 0.9978, 0.4972, 0.6391], ["Ga", 0.1638, 0.8283, 0.6404], ["Ga", 0.002, 0.0057, 0.6361], ["Ga", 0.1669, 0.335, 0.6365], ["Ga", 0.3333, 0.6662, 0.6388], ["Ga", 0.3293, 0.1681, 0.6404], ["Ga", 0.4989, 0.4959, 0.6366], ["Ga", 0.6669, 0.8341, 0.6373], ["Ga", 0.4936, 0.9955, 0.64], ["Ga", 0.6608, 0.3284, 0.6382], ["Ga", 0.8336, 0.6689, 0.6373], ["Ga", 0.8273, 0.1636, 0.6395], ["N", 0.1646, 0.6627, 0.6241], ["N", 0.3286, 0.999, 0.6258], ["N", 0.1684, 0.1697, 0.6227], ["N", 0.3339, 0.5015, 0.623], ["N", 0.4991, 0.8325, 0.6238], ["N", 0.4964, 0.3287, 0.6229], ["N", 0.666, 0.6666, 0.6237], ["N", 0.8323, 0.0017, 0.6231], ["N", 0.661, 0.162, 0.6241], ["N", 0.8305, 0.4984, 0.6246], ["N", 0.002, 0.836, 0.6238], ["N", 0.9953, 0.3304, 0.6245], ["Ga", 0.1665, 0.6662, 0.5796], ["Ga", 0.3327, 0.0002, 0.5804], ["Ga", 0.1679, 0.1673, 0.5787], ["Ga", 0.3336, 0.5008, 0.5789], ["Ga", 0.4997, 0.8334, 0.5794], ["Ga", 0.4992, 0.332, 0.579], ["Ga", 0.6666, 0.6669, 0.579], ["Ga", 0.8331, 0.0008, 0.5789], ["Ga", 0.6655, 0.1655, 0.5796], ["Ga", 0.8328, 0.4995, 0.5795], ["Ga", 0.0012, 0.8339, 0.5793], ["Ga", 0.9989, 0.3328, 0.5795], ["N", 0.0, 0.5, 0.5645], ["N", 0.1667, 0.8333, 0.5645], ["N", 0.0, 0.0, 0.5645], ["N", 0.1667, 0.3333, 0.5645], ["N", 0.3333, 0.6667, 0.5645], ["N", 0.3333, 0.1667, 0.5645], ["N", 0.5, 0.5, 0.5645], ["N", 0.6667, 0.8333, 0.5645], ["N", 0.5, 0.0, 0.5645], ["N", 0.6667, 0.3333, 0.5645], ["N", 0.8333, 0.6667, 0.5645], ["N", 0.8333, 0.1667, 0.5645], ["Ga", 0.0, 0.5, 0.52], ["Ga", 0.1667, 0.8333, 0.52], ["Ga", 0.0, 0.0, 0.52], ["Ga", 0.1667, 0.3333, 0.52], ["Ga", 0.3333, 0.6667, 0.52], ["Ga", 0.3333, 0.1667, 0.52], ["Ga", 0.5, 0.5, 0.52], ["Ga", 0.6667, 0.8333, 0.52], ["Ga", 0.5, 0.0, 0.52], ["Ga", 0.6667, 0.3333, 0.52], ["Ga", 0.8333, 0.6667, 0.52], ["Ga", 0.8333, 0.1667, 0.52], ["N", 0.1667, 0.6667, 0.5054], ["N", 0.3333, 1.0, 0.5054], ["N", 0.1667, 0.1667, 0.5054], ["N", 0.3333, 0.5, 0.5054], ["N", 0.5, 0.8333, 0.5054], ["N", 0.5, 0.3333, 0.5054], ["N", 0.6667, 0.6667, 0.5054], ["N", 0.8333, 1.0, 0.5054], ["N", 0.6667, 0.1667, 0.5054], ["N", 0.8333, 0.5, 0.5054], ["N", 0.0, 0.8333, 0.5054], ["N", 1.0, 0.3333, 0.5054], ["Ga", 0.1667, 0.6667, 0.4609], ["Ga", 0.3333, 1.0, 0.4609], ["Ga", 0.1667, 0.1667, 0.4609], ["Ga", 0.3333, 0.5, 0.4609], ["Ga", 0.5, 0.8333, 0.4609], ["Ga", 0.5, 0.3333, 0.4609], ["Ga", 0.6667, 0.6667, 0.4609], ["Ga", 0.8333, 1.0, 0.4609], ["Ga", 0.6667, 0.1667, 0.4609], ["Ga", 0.8333, 0.5, 0.4609], ["Ga", 0.0, 0.8333, 0.4609], ["Ga", 1.0, 0.3333, 0.4609], ["N", 0.0, 0.5, 0.4463], ["N", 0.1667, 0.8333, 0.4463], ["N", 0.0, 0.0, 0.4463], ["N", 0.1667, 0.3333, 0.4463], ["N", 0.3333, 0.6667, 0.4463], ["N", 0.3333, 0.1667, 0.4463], ["N", 0.5, 0.5, 0.4463], ["N", 0.6667, 0.8333, 0.4463], ["N", 0.5, 0.0, 0.4463], ["N", 0.6667, 0.3333, 0.4463], ["N", 0.8333, 0.6667, 0.4463], ["N", 0.8333, 0.1667, 0.4463], ["Ga", 0.0, 0.5, 0.4018], ["Ga", 0.1667, 0.8333, 0.4018], ["Ga", 0.0, 0.0, 0.4018], ["Ga", 0.1667, 0.3333, 0.4018], ["Ga", 0.3333, 0.6667, 0.4018], ["Ga", 0.3333, 0.1667, 0.4018], ["Ga", 0.5, 0.5, 0.4018], ["Ga", 0.6667, 0.8333, 0.4018], ["Ga", 0.5, 0.0, 0.4018], ["Ga", 0.6667, 0.3333, 0.4018], ["Ga", 0.8333, 0.6667, 0.4018], ["Ga", 0.8333, 0.1667, 0.4018], ["N", 0.1667, 0.6667, 0.3873], ["N", 0.3333, 1.0, 0.3873], ["N", 0.1667, 0.1667, 0.3873], ["N", 0.3333, 0.5, 0.3873], ["N", 0.5, 0.8333, 0.3873], ["N", 0.5, 0.3333, 0.3873], ["N", 0.6667, 0.6667, 0.3873], ["N", 0.8333, 1.0, 0.3873], ["N", 0.6667, 0.1667, 0.3873], ["N", 0.8333, 0.5, 0.3873], ["N", 0.0, 0.8333, 0.3873], ["N", 1.0, 0.3333, 0.3873], ["H", 0.3333, 1.0, 0.3641], ["H", 0.1667, 0.1667, 0.3641], ["H", 0.3333, 0.5, 0.3641], ["H", 0.5, 0.8333, 0.3641], ["H", 0.6667, 0.6667, 0.3641], ["H", 0.6667, 0.1667, 0.3641], ["H", 0.8333, 0.5, 0.3641], ["H", 0.0, 0.8333, 0.3641], ["H", 1.0, 0.3333, 0.3641], ["Ga", 0.0058, 0.5068, 0.9974], ["Ga", 0.1671, 0.8381, 0.999], ["Ga", 0.0045, 0.0059, 0.9991], ["Ga", 0.1687, 0.3359, 0.9992], ["Ga", 0.3351, 0.6666, 0.9997], ["Ga", 0.337, 0.1675, 0.9995], ["Ga", 0.5015, 0.4993, 0.0], ["Ga", 0.6691, 0.8305, 0.0015], ["Ga", 0.5013, 0.9994, 0.0016], ["Ga", 0.669, 0.3357, 0.9998], ["Ga", 0.8343, 0.6683, 0.9991], ["Ga", 0.8334, 0.1643, 0.9999], ["N", 0.1696, 0.672, 0.0139], ["N", 0.3346, 0.0, 0.0146], ["N", 0.1722, 0.1716, 0.0141], ["N", 0.3345, 0.4991, 0.0144], ["N", 0.5015, 0.8326, 0.0148], ["N", 0.5017, 0.3323, 0.0149], ["N", 0.6688, 0.6649, 0.0151], ["N", 0.8366, 0.001, 0.0148], ["N", 0.67, 0.1687, 0.0143], ["N", 0.8375, 0.5021, 0.0134], ["N", 0.9992, 0.8365, 0.0139], ["N", 1.0, 0.3356, 0.0129], ["Ga", 0.167, 0.6676, 0.0583], ["Ga", 0.333, 0.9997, 0.0589], ["Ga", 0.1678, 0.1677, 0.0586], ["Ga", 0.3335, 0.4996, 0.0587], ["Ga", 0.4997, 0.8328, 0.0591], ["Ga", 0.5, 0.333, 0.0589], ["Ga", 0.6672, 0.6661, 0.0591], ["Ga", 0.8343, 0.0003, 0.059], ["Ga", 0.6675, 0.1675, 0.0589], ["Ga", 0.8344, 0.5005, 0.0582], ["Ga", 0.9996, 0.8338, 0.0585], ["Ga", 0.0, 0.3342, 0.0582], ["N", 0.0, 0.5, 0.0736], ["N", 0.1667, 0.8333, 0.0736], ["N", 0.0, 0.0, 0.0736], ["N", 0.1667, 0.3333, 0.0736], ["N", 0.3333, 0.6667, 0.0736], ["N", 0.3333, 0.1667, 0.0736], ["N", 0.5, 0.5, 0.0736], ["N", 0.6667, 0.8333, 0.0736], ["N", 0.5, 0.0, 0.0736], ["N", 0.6667, 0.3333, 0.0736], ["N", 0.8333, 0.6667, 0.0736], ["N", 0.8333, 0.1667, 0.0736], ["Ga", 0.0, 0.5, 0.1181], ["Ga", 0.1667, 0.8333, 0.1181], ["Ga", 0.0, 0.0, 0.1181], ["Ga", 0.1667, 0.3333, 0.1181], ["Ga", 0.3333, 0.6667, 0.1181], ["Ga", 0.3333, 0.1667, 0.1181], ["Ga", 0.5, 0.5, 0.1181], ["Ga", 0.6667, 0.8333, 0.1181], ["Ga", 0.5, 0.0, 0.1181], ["Ga", 0.6667, 0.3333, 0.1181], ["Ga", 0.8333, 0.6667, 0.1181], ["Ga", 0.8333, 0.1667, 0.1181], ["N", 0.1667, 0.6667, 0.1327], ["N", 0.3333, 1.0, 0.1327], ["N", 0.1667, 0.1667, 0.1327], ["N", 0.3333, 0.5, 0.1327], ["N", 0.5, 0.8333, 0.1327], ["N", 0.5, 0.3333, 0.1327], ["N", 0.6667, 0.6667, 0.1327], ["N", 0.8333, 1.0, 0.1327], ["N", 0.6667, 0.1667, 0.1327], ["N", 0.8333, 0.5, 0.1327], ["N", 0.0, 0.8333, 0.1327], ["N", 1.0, 0.3333, 0.1327], ["Ga", 0.1667, 0.6667, 0.1772], ["Ga", 0.3333, 1.0, 0.1772], ["Ga", 0.1667, 0.1667, 0.1772], ["Ga", 0.3333, 0.5, 0.1772], ["Ga", 0.5, 0.8333, 0.1772], ["Ga", 0.5, 0.3333, 0.1772], ["Ga", 0.6667, 0.6667, 0.1772], ["Ga", 0.8333, 1.0, 0.1772], ["Ga", 0.6667, 0.1667, 0.1772], ["Ga", 0.8333, 0.5, 0.1772], ["Ga", 0.0, 0.8333, 0.1772], ["Ga", 1.0, 0.3333, 0.1772], ["N", 0.0, 0.5, 0.1918], ["N", 0.1667, 0.8333, 0.1918], ["N", 0.0, 0.0, 0.1918], ["N", 0.1667, 0.3333, 0.1918], ["N", 0.3333, 0.6667, 0.1918], ["N", 0.3333, 0.1667, 0.1918], ["N", 0.5, 0.5, 0.1918], ["N", 0.6667, 0.8333, 0.1918], ["N", 0.5, 0.0, 0.1918], ["N", 0.6667, 0.3333, 0.1918], ["N", 0.8333, 0.6667, 0.1918], ["N", 0.8333, 0.1667, 0.1918], ["Ga", 0.0, 0.5, 0.2363], ["Ga", 0.1667, 0.8333, 0.2363], ["Ga", 0.0, 0.0, 0.2363], ["Ga", 0.1667, 0.3333, 0.2363], ["Ga", 0.3333, 0.6667, 0.2363], ["Ga", 0.3333, 0.1667, 0.2363], ["Ga", 0.5, 0.5, 0.2363], ["Ga", 0.6667, 0.8333, 0.2363], ["Ga", 0.5, 0.0, 0.2363], ["Ga", 0.6667, 0.3333, 0.2363], ["Ga", 0.8333, 0.6667, 0.2363], ["Ga", 0.8333, 0.1667, 0.2363], ["N", 0.1667, 0.6667, 0.2508], ["N", 0.3333, 1.0, 0.2508], ["N", 0.1667, 0.1667, 0.2508], ["N", 0.3333, 0.5, 0.2508], ["N", 0.5, 0.8333, 0.2508], ["N", 0.5, 0.3333, 0.2508], ["N", 0.6667, 0.6667, 0.2508], ["N", 0.8333, 1.0, 0.2508], ["N", 0.6667, 0.1667, 0.2508], ["N", 0.8333, 0.5, 0.2508], ["N", 0.0, 0.8333, 0.2508], ["N", 1.0, 0.3333, 0.2508], ["H", 0.3333, 1.0, 0.274], ["H", 0.1667, 0.1667, 0.274], ["H", 0.3333, 0.5, 0.274], ["H", 0.5, 0.8333, 0.274], ["H", 0.6667, 0.6667, 0.274], ["H", 0.6667, 0.1667, 0.274], ["H", 0.8333, 0.5, 0.274], ["H", 0.0, 0.8333, 0.274], ["H", 1.0, 0.3333, 0.274], ["O", 0.1787, 0.3444, 0.6784], ["O", 0.1169, 0.2172, 0.7837], ["O", 0.0374, 0.0543, 0.9581], ["O", 0.0123, 0.7177, 0.7964], ["O", 0.5233, 0.4959, 0.9593], ["O", 0.3262, 0.6397, 0.9588], ["Zr", 0.8673, 0.8755, 0.7044], ["Zr", 0.5109, 0.1673, 0.9325], ["O", 0.3208, 0.1906, 0.6828], ["Zr", 0.6376, 0.978, 0.707], ["O", 0.9723, 0.4825, 0.682], ["O", 0.836, 0.6532, 0.9564], ["Ti", 0.6988, 0.6642, 0.8246], ["O", 0.7903, 0.9535, 0.7348], ["O", 0.037, 0.5446, 0.9558], ["O", 0.9442, 0.9188, 0.7867], ["O", 0.6036, 0.732, 0.8413], ["Ti", 0.9917, 0.1993, 0.9345], ["O", 0.7277, 0.5191, 0.7878], ["Zr", 0.0686, 0.8532, 0.7594], ["O", 0.0093, 0.2301, 0.7275], ["O", 0.866, 0.7977, 0.8465], ["O", 0.0095, 0.0355, 0.6779], ["Ti", 0.3167, 0.8521, 0.8866], ["O", 0.0476, 0.8559, 0.9016], ["Zr", 0.5075, 0.705, 0.8813], ["O", 0.5243, 0.0128, 0.9595], ["O", 0.346, 0.1452, 0.9576], ["O", 0.4197, 0.2645, 0.7901], ["O", 0.5813, 0.5806, 0.8973], ["Ti", 0.9472, 0.0571, 0.7659], ["O", 0.0812, 0.4797, 0.862], ["O", 0.6899, 0.24, 0.8548], ["O", 0.8292, 0.1304, 0.9567], ["O", 0.3405, 0.0026, 0.9068], ["O", 0.2037, 0.0038, 0.7952], ["O", 0.3037, 0.7557, 0.7901], ["O", 0.2783, 0.3448, 0.731], ["O", 0.973, 0.4077, 0.7549], ["O", 0.0813, 0.0496, 0.8449], ["Zr", 0.2439, 0.2051, 0.8185], ["Ti", 0.3801, 0.0988, 0.7688], ["O", 0.0772, 0.6895, 0.7347], ["O", 0.4978, 0.9523, 0.8584], ["O", 0.3513, 0.6938, 0.8476], ["Zr", 0.6375, 0.9474, 0.9345], ["O", 0.8595, 0.4803, 0.8351], ["Ti", 0.6737, 0.0744, 0.8692], ["O", 0.8167, 0.4688, 0.7252], ["O", 0.4782, 0.863, 0.7365], ["O", 0.7045, 0.9064, 0.8908], ["O", 0.1508, 0.7842, 0.6813], ["O", 0.2736, 0.5951, 0.7373], ["Ti", 0.141, 0.2063, 0.7058], ["Zr", 0.4001, 0.3694, 0.8818], ["O", 0.2357, 0.8605, 0.8475], ["Zr", 0.0664, 0.8656, 0.8312], ["Zr", 0.595, 0.3212, 0.8224], ["O", 0.1428, 0.3411, 0.9564], ["Ti", 0.676, 0.1029, 0.7801], ["O", 0.475, 0.9571, 0.6816], ["O", 0.4932, 0.4764, 0.6781], ["O", 0.9845, 0.33, 0.9106], ["O", 0.6957, 0.857, 0.6796], ["O", 0.452, 0.82, 0.909], ["O", 0.4041, 0.2313, 0.8476], ["Ti", 0.8973, 0.9851, 0.8687], ["O", 0.6559, 0.3323, 0.9575], ["Zr", 0.161, 0.0306, 0.9269], ["O", 0.7275, 0.2824, 0.7924], ["Zr", 0.2833, 0.782, 0.7147], ["O", 0.2572, 0.2201, 0.9054], ["O", 0.6013, 0.488, 0.8413], ["O", 0.6313, 0.3058, 0.6799], ["O", 0.4825, 0.0642, 0.7971], ["O", 0.2653, 0.3711, 0.8432], ["O", 0.8612, 0.7284, 0.7368], ["Ti", 0.6784, 0.5922, 0.7542], ["O", 0.8462, 0.1013, 0.8532], ["O", 0.4726, 0.1815, 0.7346], ["O", 0.8536, 0.5264, 0.9032], ["O", 0.3318, 0.5255, 0.7911], ["O", 0.7968, 0.1575, 0.6816], ["Zr", 0.8675, 0.3156, 0.7156], ["O", 0.6687, 0.8273, 0.9601], ["Zr", 0.0116, 0.6935, 0.9298], ["Zr", 0.6602, 0.5089, 0.931], ["O", 0.9826, 0.0714, 0.9032], ["O", 0.5435, 0.3278, 0.9046], ["O", 0.5671, 0.8992, 0.7979], ["O", 0.1772, 0.6898, 0.9055], ["O", 0.857, 0.6986, 0.6794], ["Zr", 0.4642, 0.7136, 0.7711], ["O", 0.6645, 0.1275, 0.9079], ["O", 0.6346, 0.6842, 0.7856], ["O", 0.5636, 0.445, 0.7324], ["O", 0.5483, 0.6615, 0.7334], ["O", 0.8337, 0.1059, 0.7874], ["Zr", 0.9133, 0.495, 0.7917], ["O", 0.0852, 0.4705, 0.8042], ["O", 0.2682, 0.9337, 0.7436], ["O", 0.0545, 0.0112, 0.7332], ["O", 0.1409, 0.8564, 0.9577], ["Ti", 0.9419, 0.6169, 0.7043], ["Zr", 0.1561, 0.4096, 0.7649], ["Zr", 0.387, 0.5308, 0.7066], ["O", 0.7034, 0.1451, 0.7381], ["Ti", 0.2168, 0.512, 0.8358], ["O", 0.3271, 0.5178, 0.8953], ["Zr", 0.1952, 0.5256, 0.9286], ["Ti", 0.4017, 0.8712, 0.8182], ["O", 0.342, 0.6619, 0.6811], ["Zr", 0.8839, 0.404, 0.8755], ["Ti", 0.4963, 0.3018, 0.7032]]}, "definitions": "The barrier for holes is the channel's valence edge less the insulator's, and that for electrons is the insulator's conduction edge less the channel's. By our own rule, the glass's valence edge passes over one filled level for every 20 anions, which in oxides usually puts it 0.2 to 0.7 eV under the highest, and with nitrogen can put it further. Its conduction edge passes over up to as many empty levels that are spread over fewer than ten atoms.", "run_times": ["r²SCAN and HSE06 on the channel's crystal (4 atoms): 11 s on 16 vCPUs (Intel Xeon).", "melt, quench and vibrations of the glass with PET-MAD, 6 runs (105 atoms): 2,204 to 2,506 s each on 4 vCPUs (AMD EPYC).", "r²SCAN relaxation of the glass in the DFT code, 6 runs (105 atoms): 229 to 558 s each on 16 vCPUs (AMD EPYC).", "levels of the glass in the DFT code, once with HSE06 and twice with dielectric-dependent PBE0, 6 runs (105 atoms): 241 to 384 s each on 16 vCPUs (AMD EPYC).", "melt and quench of the insulator on the channel with PET-MAD, 10 runs (282 atoms): 758 to 1,678 s each on 16 vCPUs (AMD EPYC, Intel Xeon).", "r²SCAN relaxation of the stack in the DFT code, 10 runs (372 atoms): 337 to 527 s each on 16 vCPUs (AMD EPYC, Intel Xeon)."]}